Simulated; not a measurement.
{"formula": "YNiGaGe2", "space_group": "Cmmm", "property": "surface energy and work function", "of": {"face": "(0 0 1)", "terminations": ["YGe, with NiGaGe at 2.01 Å beneath it as cut", "NiGaGe, with YGe at 2.01 Å beneath it as cut"]}, "method": {"name": "r²SCAN on a slab", "program": "dft", "known_error": "In our r²SCAN tests, work functions were 0.2 eV too low on average and up to 0.7 (37 faces of 16 crystals), and five elements' mean surface energies within 21% of measurement; compounds' are untested."}, "notes": ["The slab has no spin, so any moment that Ni would take up at the face is left out.", "The surface stress is rough: in our test on one face of a metal, it went from 0.8 to 1.9 N/m with the mesh and the thickness.", "The slab's two sides differ, so its energy and stress are their means, and any pair of numbers is in the order of the terminations.", "The slab is bare and stoichiometric. A learned potential (PET-OMat) chose its cut and starting positions, from which r²SCAN relaxed it, with its middle held. A reconstruction may have been missed, and no other thickness was tried."], "caution": "Some of these results are doubtful; see the notes after them.", "values": {"mean_surface_energy_J_per_m2": 1.49, "work_function_eV": [3.75, 4.76], "mean_tensile_surface_stress_averaged_over_directions_N_per_m": 1.1, "outer_atoms_move_out_from_slab_middle_A": [{"Y": -0.1, "Ge": 0.02}, {"Ni": -0.21, "Ga": 0.07, "Ge": 0.25}]}, "structure": {"cell": {"a": 4.083, "b": 21.88, "c": 4.025}, "sites": [["Y", "4i", 0, 0.1684, 0], ["Ni", "4j", 0, 0.3876, 0.5], ["Ga", "4j", 0, 0.0559, 0.5], ["Ge", "4i", 0, 0.4428, 0], ["Ge", "4j", 0, 0.284, 0.5]], "relaxed_in": "r²SCAN", "starting_structure": "a calculated one, made by putting other elements into a structure from the Materials Project or the Crystallography Open Database and relaxing it with the learned potential PET-OMat", "slab": {"atoms": 30, "thickness_A": 12.1, "surface_cell": {"a": 4.08, "b": 11.13, "gamma": 79.4}}}, "ground_state": {"method": "r²SCAN", "program": "dft", "energy_above_hull_meV_per_atom": 20, "magnetic_order": "none"}, "notes_on_the_results": {"notes": ["The cut breaks 13.4 Y–Ge (3.05 to 3.23 Å), 9.0 Ga–Ge (2.87 Å), 9.0 Y–Ni (3.12 Å), 4.5 Ni–Ge (2.35 Å) and 4.5 Y–Ga (3.18 Å) bonds per nm², for the two new faces together.", "Another cut of this face, which the learned potential puts about as low or lower, wasn't calculated to the end or failed a check."]}, "run_times": {"this_property": ["The learned potential PET-OMat, first guess at the structure, which DFT may not use (10 atoms): 11 s on 4 vCPUs (AMD EPYC).", "The learned potential PET-OMat, screening and relaxations of candidate slabs, 3 runs (at most 112 atoms): from 22 s (1 face) to 4.1 min (14 faces) on 16 vCPUs (AMD EPYC), summing to 5.3 min.", "r²SCAN relaxation in a fixed cell, 4 runs (cell with vacuum): from 12 s (10 atoms, 81 k-points, 5 steps) to 61 s (40 atoms, 28 k-points, 7 steps) on 16 vCPUs (AMD EPYC), summing to 3.0 min.", "r²SCAN single point, 6 runs: from 20 s (10 atoms, 1,190 k-points) to 1.7 min (30 atoms, 70 k-points, cell with vacuum) on 16 vCPUs, summing to 4.4 min.", "r²SCAN single point (10 atoms, 196 k-points, cell with vacuum): 73 s on 4 vCPUs (Intel Xeon).", "Together these used 3.5 vCPU-hours.", "These runs were for 4 cuts of its faces together."]}}